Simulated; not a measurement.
{"formula": "KBr", "space_group": "Fm-3m", "property": "a first look at the phonon spectrum and its stability", "method": {"name": "harmonic phonons in a learned potential, starting from the crystal as relaxed in r²SCAN+rVV10", "program": "the learned potential PET-MAD", "settings": {"potential": "PET-MAD"}, "run_in": "PET-MAD", "by_quantity": ["standard entropy: PET-MAD, harmonic, on a structure that the potential relaxed and DFT didn't, at 298 K", "heat capacity: PET-MAD, harmonic, at constant volume, on a structure that the potential relaxed and DFT didn't, at 298 K", "highest phonon at Γ without LO–TO splitting: PET-MAD, harmonic, on a structure that the potential relaxed and DFT didn't"], "in_general": "The potential, and not DFT, relaxes the crystal. Force constants come from moving each atom in a supercell. A potential has no electric fields or spins, so the LO–TO splitting is missing. In PET-MAD, 14 of 217 non-magnetic crystals known at room temperature have imaginary modes, and nine in ten of the stable ones' entropies lie within 8% of measured ones (CRC Handbook; Robie and Hemingway, 1995). The potential gives the forces, and no DFT is run. Our own scripts relax the crystal, and find the force constants and frequencies at the calculated wavevectors. phonopy interpolates, and the scripts sum over its modes."}, "notes": ["Harmonic phonons in the learned potential PET-MAD, which learned r²SCAN, from moving each atom in a supercell at least 22 Å across. The potential itself relaxed the crystal, to 36.08 Å³ per atom, and every value here is for that structure, which DFT didn't relax. The potential has no electric fields, so a polar insulator's LO–TO splitting is missing, and the top of its spectrum may be too low.", "Dispersion: every mode's frequency in cm⁻¹ along three lines from Γ, in the reciprocal axes of the conventional cell, up to the wave that doubles the primitive cell. A point with * is interpolated."], "structure": {"cell": {"a": 6.54}, "sites": [["K", "4a", 0, 0, 0], ["Br", "4b", 0.5, 0.5, 0.5]], "relaxed_in": "r²SCAN+rVV10", "starting_structure": "a measured one from the Crystallography Open Database"}, "values": {"has_no_imaginary_phonon_by_a_learned_potential": true, "lowest_optical_phonon_at_Γ_(negative_if_imaginary)_by_a_learned_potential_in_cm⁻¹": 115, "highest_phonon_at_Γ_without_the_LO_shift_by_a_learned_potential_in_cm⁻¹": 115, "lowest_phonon_among_the_waves_that_double_the_cell_(negative_if_imaginary)_by_a_learned_potential_in_cm⁻¹": 42, "most_imaginary_phonon_(negative_or_0_if_there_is_none)_by_a_learned_potential_in_cm⁻¹": 0, "top_of_the_phonon_spectrum_by_a_learned_potential_in_cm⁻¹": 161, "mean_phonon_frequency_by_a_learned_potential_in_cm⁻¹": 90, "ratio_of_the_lowest_phonon_gap's_upper_edge_to_its_lower_(1_if_there_is_no_gap)_by_a_learned_potential": 1.07, "zero-point_energy_by_a_learned_potential_in_meV_per_atom": 16.8, "vibrational_entropy_at_298_K_by_a_learned_potential_in_J/(K·mol_of_atoms)": 47.7, "harmonic_heat_capacity_at_298_K_by_a_learned_potential_in_J/(K·mol_of_atoms)": 24.5}, "notes_on_the_results": {"notes": ["Stability: no mode is imaginary at the wavevectors that were calculated, and the interpolation finds none between them, though it can miss a weak instability to a uniform strain.", "At Γ the optical modes are at 115 (×3) cm⁻¹. The whole spectrum's top is 161 cm⁻¹.", "On the zone's boundary, where a wave doubles the cell, the lowest mode at each point is 42 cm⁻¹ at X and 71 cm⁻¹ at L. The softest has 71% of its kinetic energy on Br and 29% on K, and moves the atoms mostly across the wavevector. Br moves furthest.", "Branches, with each element's share of their kinetic energy: 3 from 0 to 91 cm⁻¹ (81% Br, 19% K); 3 from 98 to 161 cm⁻¹ (81% K, 19% Br). The gap between them is 7 cm⁻¹ wide, and the frequency of its upper edge is 1.07 times that of its lower edge.", "The mean frequency is 90 cm⁻¹. By element it is 108 for K and 73 for Br. At 298 K the root-mean-square displacement along one axis is 0.163 Å for K and 0.161 Å for Br.", "The zero-point energy is 16.8 meV per atom, and the vibrational free energy, with it, is −69 meV per atom at 298 K, −248 at 600 K and −547 at 1000 K. At 298 K the entropy is 47.7 and the heat capacity at constant volume 24.5 J/(K·mol of atoms), which is 98% of 3R. These leave out anharmonicity, thermal expansion and any part of the electrons or spins.", "Along (ζ, 0, 0), ζ = 0: 0 (×3), 115 (×3); ζ = 1/4*: 22 (×2), 43, 118 (×2), 140; ζ = 1/2: 31 (×2), 79, 118 (×2), 133; ζ = 3/4*: 40 (×2), 83, 118 (×2), 121; ζ = 1: 42 (×2), 71, 120 (×2), 124.", "Along (ζ, ζ, 0), ζ = 0: as above; ζ = 1/4: 26, 43, 52, 109, 117, 158; ζ = 1/2: 49, 71, 85, 98, 120, 133; ζ = 3/4: 56, 65, 70, 112, 121, 123; ζ = 1: 42 (×2), 71, 120 (×2), 124.", "Along (ζ, ζ, ζ), ζ = 0: as above; ζ = 1/8*: 25 (×2), 30, 114 (×2), 143; ζ = 1/4*: 46 (×2), 56, 110 (×2), 161; ζ = 3/8*: 63 (×2), 83, 103 (×2), 148; ζ = 1/2: 71 (×2), 91, 98 (×2), 144."]}, "run_times": {"this_calculation": ["The learned potential PET-MAD, relaxation, and finite-displacement phonons in a supercell (256 atoms, 12 displacements): 19 s on 4 vCPUs (AMD EPYC).", "phonopy, phonon spectrum and thermal properties from given force constants (2 atoms): 2 s on 4 vCPUs (AMD EPYC).", "phonopy, phonon dispersion from given force constants (2 atoms): 1 s on 4 vCPUs (AMD EPYC).", "Together these used 88 vCPU-seconds."]}}